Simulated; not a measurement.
{"material": "amorphous Al₃₇Ca₃₂B₃₁ oxynitride with 7% N", "family": "silicate glasses and oxynitrides", "design": {"base": "Al", "second": "B", "second_percent": 31, "third": "Ca", "third_percent": 32, "fourth": null, "fourth_percent": 0, "nitrogen": 7}, "nominal_atomic_percent": {"Al": 16.12, "B": 13.51, "Ca": 13.95, "N": 3.95, "O": 52.47}, "method": "One cell of this glass, which learned potentials quenched from the melt and DFT then relaxed. One cell's values scatter about the glass's. Springs kept the hot anions from pairing. So fast a quench leaves more disorder than a real glass has, and the composition may really crystallise or unmix. VASP then calculated the cells in r²SCAN+rVV10 at one k-point, without spin. A cell counts as relaxed if no force is over 0.15 eV/Å. A learned potential proposes how the ions follow a strain or a field, and directions in which it slides are pinned. That can leave one cell's modulus a fifth too high. The moduli are Voigt's averages, an upper bound. Neighbours are counted within 1.32 times the cation's usual distance to its three nearest anions, and their means are over the cations. The mean bond length averages each kind of bond's median. The formation energy is from the elements' crystals and molecules, whose runs had their own cutoff and k-meshes, with no correction. The electrons' responses are plain r²SCAN's. The spectrum is of independent electrons on a finer mesh, with the empty bands raised by HSE06's shift. Tauc's line is fitted where α is 30,000 to 200,000 per cm, and no gap is given where it ends well below the cells' lowest transitions. The index is at 633 nm, from ε∞ in a finite field, with that spectrum's dispersion.", "check_against_measurements": {"summary": "Against measurements on dense films and bulk glasses of oxides and oxynitrides, this method's mean error, and its root-mean-square error in a change, were: density 1% low and 5% (45 cases); Young's modulus 18% low and 21% (29 cases); index 1% high and 3% (34 cases); dielectric constant κ 3% low and 37% (76 cases); Tauc gap 13% low and 23% (31 cases, and 1 with no value). Over amorphous materials of all sorts, they were 1% high and 2% for 50 bond lengths, and 1% high and 13% for 53 coordination numbers. No formation energy or thermal conductivity was compared.", "properties": {"density": {"bar": "met", "least_change_taken_as_resolved": "12%"}, "Young's modulus": {"bar": "missed, with an error in a change of 21% (23% among films), against a bar of 11% and 64% for predicting no change", "least_change_taken_as_resolved": "26%"}, "refractive index": {"bar": "missed, with an error in a change of 4.1% among films, against a bar of 3.5% and 19% for predicting no change", "least_change_taken_as_resolved": "7%"}, "dielectric constant κ": {"bar": "missed, with an error in a change of 37% (45% among films), against a bar of 15% and 90% for predicting no change", "least_change_taken_as_resolved": "57%"}, "Tauc gap": {"bar": "missed, with an error in a change of 23%, against a bar of 9% and 39% for predicting no change", "least_change_taken_as_resolved": "26%"}, "mean bond length": {"bar": "missed, with an error in a change of 2.7% among films, against a bar of 2% and 22% for predicting no change", "least_change_taken_as_resolved": "4%"}, "mean coordination number": {"bar": "missed, with an error in a change of 13% (15% among films), against a bar of 10% and 69% for predicting no change", "least_change_taken_as_resolved": "17%"}}}, "atoms_in_the_cell": {"Al": 16, "B": 14, "Ca": 14, "N": 4, "O": 53}, "density_g_per_cm3": 2.701, "youngs_modulus_gpa": 75.765, "mean_coordination": 4.477, "mean_bond_length_angstrom": 1.981, "formation_energy_ev_per_atom": -2.957, "static_dielectric_constant": 9.177, "refractive_index": 1.658, "tauc_gap_ev": 5.774, "bulk_modulus_gpa": 59.664, "shear_modulus_gpa": 29.404, "electronic_dielectric_constant": 2.701, "hse06_gap_between_levels_at_gamma_ev": 4.695, "failures": [], "structure_from_the_learned_potential": {"cubic_cell_side_angstrom": 10.806, "positions_angstrom": {"Al": [[3.973, 8.239, 0.461], [5.037, 0.703, 7.762], [2.551, 6.263, 8.69], [10.018, 1.943, 2.315], [4.929, 0.712, 4.697], [1.919, 5.181, 5.839], [4.844, 2.258, 1.95], [9.608, 2.103, 10.141], [6.392, 1.568, 10.293], [10.289, 3.226, 4.953], [10.79, 10.623, 8.142], [1.954, 10.655, 5.784], [8.523, 6.907, 2.062], [7.616, 6.095, 10.346], [9.823, 0.231, 4.654], [0.483, 5.599, 2.567]], "B": [[2.182, 8.064, 6.9], [7.944, 8.844, 1.026], [5.373, 7.224, 9.189], [3.247, 1.508, 8.8], [8.517, 9.334, 6.542], [4.806, 4.735, 5.578], [9.066, 4.196, 1.63], [8.789, 5.818, 4.557], [4.809, 9.055, 3.074], [9.38, 4.341, 8.843], [1.675, 8.789, 9.396], [2.445, 9.303, 2.374], [5.724, 3.992, 0.196], [2.728, 5.833, 0.703]], "Ca": [[0.947, 2.814, 7.863], [7.422, 9.144, 9.185], [7.945, 6.044, 7.193], [6.929, 4.007, 3.439], [3.312, 6.5, 3.437], [10.513, 9.964, 0.97], [4.673, 4.256, 8.333], [7.023, 8.3, 4.558], [3.094, 0.348, 0.462], [2.442, 2.73, 3.991], [1.478, 3.369, 0.457], [0.357, 7.883, 4.56], [8.127, 1.691, 7.328], [7.196, 0.219, 2.409]], "N": [[8.106, 7.63, 0.35], [3.626, 4.664, 5.026], [3.925, 9.35, 1.942], [1.807, 7.878, 8.288]], "O": [[8.94, 3.839, 7.658], [1.629, 10.286, 1.907], [8.613, 9.865, 5.264], [5.501, 2.025, 3.599], [0.521, 10.218, 4.868], [7.512, 8.467, 6.837], [3.766, 0.228, 8.964], [9.03, 4.454, 4.582], [7.935, 2.301, 10.35], [2.314, 2.05, 9.602], [5.233, 8.31, 10.036], [0.915, 3.659, 5.841], [2.015, 6.996, 6.027], [5.087, 7.822, 3.547], [9.359, 9.74, 7.549], [2.697, 9.203, 6.375], [8.227, 5.212, 1.281], [6.172, 5.087, 10.392], [5.618, 3.814, 1.554], [1.208, 0.612, 7.185], [9.443, 1.758, 5.491], [2.022, 8.263, 3.116], [5.616, 0.994, 0.964], [7.786, 6.222, 3.638], [7.896, 8.721, 2.439], [0.277, 2.581, 3.504], [8.578, 3.011, 2.156], [9.256, 6.709, 5.437], [10.338, 3.669, 9.62], [0.637, 9.723, 9.511], [1.121, 5.59, 4.171], [2.369, 4.883, 7.634], [3.947, 2.174, 7.785], [10.594, 1.586, 0.694], [6.675, 6.915, 8.855], [3.805, 6.589, 1.005], [8.89, 5.549, 9.256], [2.479, 8.712, 10.497], [6.458, 0.604, 8.806], [2.046, 5.282, 1.766], [3.127, 2.303, 1.809], [5.96, 4.775, 6.153], [5.272, 2.985, 10.14], [5.499, 10.105, 3.751], [2.301, 5.475, 10.266], [8.055, 10.094, 0.459], [5.796, 0.697, 6.212], [9.906, 1.192, 8.717], [10.222, 6.985, 2.497], [4.336, 6.505, 8.674], [3.193, 0.811, 4.956], [10.423, 4.355, 1.618], [9.411, 0.421, 2.935]]}}, "structure_relaxed_by_dft": {"cubic_cell_side_angstrom": 10.799, "positions_angstrom": {"Al": [[3.976, 8.233, 0.454], [5.043, 0.697, 7.764], [2.558, 6.253, 8.663], [10.008, 1.929, 2.31], [4.929, 0.713, 4.697], [1.919, 5.177, 5.815], [4.834, 2.253, 1.961], [9.618, 2.109, 10.13], [6.411, 1.578, 10.293], [10.271, 3.222, 4.946], [0.004, 10.634, 8.133], [1.965, 10.642, 5.781], [8.479, 6.921, 2.082], [7.598, 6.099, 10.346], [9.821, 0.219, 4.651], [0.473, 5.619, 2.546]], "B": [[2.169, 8.052, 6.901], [7.916, 8.85, 1.027], [5.37, 7.229, 9.15], [3.238, 1.493, 8.795], [8.53, 9.324, 6.536], [4.806, 4.71, 5.589], [9.042, 4.194, 1.635], [8.786, 5.811, 4.564], [4.789, 9.051, 3.065], [9.401, 4.339, 8.852], [1.661, 8.762, 9.393], [2.433, 9.287, 2.369], [5.704, 4.011, 0.206], [2.776, 5.816, 0.682]], "Ca": [[0.958, 2.828, 7.846], [7.414, 9.147, 9.181], [7.958, 6.027, 7.199], [6.912, 4.026, 3.42], [3.311, 6.48, 3.419], [10.492, 9.954, 0.962], [4.626, 4.254, 8.348], [6.974, 8.317, 4.58], [3.058, 0.353, 0.462], [2.432, 2.72, 3.987], [1.475, 3.372, 0.453], [0.35, 7.879, 4.559], [8.136, 1.694, 7.325], [7.195, 0.23, 2.427]], "N": [[8.086, 7.636, 0.353], [3.636, 4.651, 5.005], [3.911, 9.352, 1.931], [1.769, 7.856, 8.28]], "O": [[8.994, 3.842, 7.645], [1.607, 10.262, 1.897], [8.615, 9.839, 5.248], [5.503, 2.029, 3.605], [0.526, 10.201, 4.877], [7.529, 8.456, 6.848], [3.768, 0.215, 8.968], [9.008, 4.439, 4.569], [7.945, 2.341, 10.32], [2.311, 2.049, 9.602], [5.223, 8.315, 10.006], [0.912, 3.66, 5.823], [2.004, 6.984, 6.017], [5.063, 7.817, 3.543], [9.379, 9.752, 7.533], [2.701, 9.193, 6.388], [8.19, 5.215, 1.312], [6.134, 5.126, 10.412], [5.575, 3.824, 1.565], [1.232, 0.628, 7.177], [9.433, 1.746, 5.482], [2.021, 8.247, 3.122], [5.627, 1.01, 0.97], [7.763, 6.236, 3.67], [7.85, 8.719, 2.444], [0.27, 2.569, 3.499], [8.56, 2.993, 2.154], [9.279, 6.685, 5.45], [10.369, 3.671, 9.627], [0.655, 9.735, 9.508], [1.128, 5.578, 4.145], [2.367, 4.874, 7.607], [3.945, 2.164, 7.778], [10.59, 1.581, 0.693], [6.68, 6.915, 8.842], [3.84, 6.581, 1.013], [8.875, 5.528, 9.28], [2.453, 8.635, 10.502], [6.467, 0.614, 8.806], [2.022, 5.314, 1.725], [3.115, 2.294, 1.809], [5.95, 4.734, 6.194], [5.292, 2.992, 10.129], [5.489, 10.101, 3.744], [2.419, 5.404, 10.227], [8.038, 10.106, 0.464], [5.797, 0.674, 6.212], [9.916, 1.21, 8.701], [10.189, 6.993, 2.505], [4.334, 6.527, 8.607], [3.193, 0.799, 4.937], [10.401, 4.363, 1.623], [9.414, 0.405, 2.931]]}}, "run_times": ["melt and quench on the learned potential PET-MAD-S 1.6 (with VASP's single points, to correct its pressure), 6 runs (101 atoms): 6,903 to 7,163 s each on 4 vCPUs (AMD EPYC).", "r²SCAN+rVV10 relaxation in VASP, 6 runs (101 atoms): 232 to 1,323 s each on 16 vCPUs (AMD EPYC).", "r²SCAN response to a field in VASP, 4 runs (101 atoms): 844 to 3,152 s each on 16 vCPUs (AMD EPYC, Intel Xeon).", "r²SCAN+rVV10 force constants in VASP, 4 runs (101 atoms): 573 to 686 s each on 16 vCPUs (AMD EPYC).", "r²SCAN+rVV10 elastic constants in VASP, 6 runs (101 atoms): 459 to 1,185 s each on 16 vCPUs (AMD EPYC, Intel Xeon).", "HSE06 levels in VASP, 4 runs (101 atoms): 114 to 214 s each on 16 vCPUs (AMD EPYC, Intel Xeon).", "r²SCAN optical spectrum in VASP, 4 runs (101 atoms): 539 to 827 s each on 16 vCPUs (AMD EPYC, Intel Xeon)."]}